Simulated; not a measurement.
{"material": "amorphous Sc₀.₉Sn₀.₁O₁.₅₅ on monolayer WS₂", "family": "amorphous insulators on monolayer channels", "design": {"channel": "WS2", "host": "Sc", "guest": "Sn", "share": 0.1, "nitrogen": 0}, "what": "one cell of amorphous Sc₀.₉Sn₀.₁O₁.₅₅", "formula": "Sc38Sn4O65", "method": "Quenched from the melt with the learned potential PET-MAD, which also gave the vibrations, and relaxed with its cell in r²SCAN (our DFT code). The gap with vibrations is from one snapshot, so its difference from the gap at rest is noisy. A gap is at Γ. It passes over one filled level for every 20 anions, and up to as many empty ones that are spread over fewer than ten atoms. Our DFT code is version 0.2.0, and VASP is version 6.6.1, in our patched build r10. PET-MAD gives forces in two ways, as the gradient of its energy and by a quicker direct prediction, which needn't agree with it. This cell was quenched with the gradient, and the glasses in the method's own check against measurements with the direct forces. The optical permittivity is from r²SCAN in VASP.", "check_against_measurements": {"summary": "This method failed its check, against 20 barriers for holes by photoemission on MoS₂ and WS₂ of one or more layers. A change of insulator was 1.31 eV off (root mean square), where 0.5 was allowed and predicting no change gives 1.28. The values were 1.0 eV off, and the worst, one each of TiO₂ and ZnO, 2.5 eV. Three changes of channel on silica were 0.95 eV off, against 0.57. Six conduction edges by internal photoemission were from 0.4 eV too low to 1.4 eV too high. These figures are from before hydrogen was tethered to the anions in the melt. The channel's gap, which the barrier for electrons subtracts, is unchecked, as are the density, the permittivity and the bonds.", "properties": {}}, "caveats": ["By our own rule, a cell is partly crystallised if its cations' strongest Bragg peak is over half a perfect crystal's. Glassy ones have 0.15 to 0.4 of it, and some lie between.", "The hybrid's gaps of these glasses can miss those of real films by about 2 eV either way. Silica's is 9.9 eV against a measured 8.9 (Afanas'ev and Stesmans, 2000)."], "quench_ps": 13.8, "partly_crystallised": false, "density_g_cm3": 4.156, "optical_permittivity_zz": 4.273, "gap_ev": {"r2scan": 3.947, "hse06": 4.996, "dielectric_dependent_pbe0": 5.597, "dielectric_dependent_pbe0_with_vibrations": 5.302}, "cations": {"Sc": {"anions_around": 6.0, "median_bond_angstrom": 2.128}, "Sn": {"anions_around": 5.75, "median_bond_angstrom": 2.073}}, "largest_force_left_ev_angstrom": 0.029, "structure_from_learned_potential": {"lattice_angstrom": [[10.905, 0.0, 0.0], [0.0, 10.905, 0.0], [0.0, 0.0, 10.905]], "sites_fractional": [["Sc", 0.8831, 0.6506, 0.4786], ["O", 0.5316, 0.4554, 0.7794], ["O", 0.8675, 0.4525, 0.1851], ["Sc", 0.0276, 0.0264, 0.496], ["Sn", 0.3419, 0.098, 0.9388], ["O", 0.2211, 0.8173, 0.7601], ["O", 0.0042, 0.6495, 0.3276], ["Sc", 0.2761, 0.3415, 0.1682], ["O", 0.0575, 0.9632, 0.6669], ["O", 0.4508, 0.6978, 0.3643], ["O", 0.9256, 0.8273, 0.5233], ["O", 0.2814, 0.5266, 0.77], ["O", 0.8053, 0.4792, 0.5128], ["O", 0.8489, 0.0431, 0.4355], ["Sc", 0.2049, 0.289, 0.5], ["Sc", 0.4678, 0.3451, 0.4087], ["Sc", 0.6406, 0.1682, 0.0413], ["O", 0.0601, 0.4198, 0.4331], ["Sc", 0.347, 0.6958, 0.8053], ["Sc", 0.6446, 0.6911, 0.9636], ["O", 0.8686, 0.8432, 0.2253], ["Sc", 0.6058, 0.7388, 0.6843], ["Sc", 0.6881, 0.4674, 0.665], ["Sc", 0.0514, 0.1593, 0.7304], ["O", 0.0631, 0.0104, 0.1903], ["O", 0.5445, 0.5476, 0.0393], ["O", 0.0994, 0.3967, 0.1572], ["Sc", 0.2114, 0.085, 0.2801], ["O", 0.7073, 0.893, 0.7184], ["O", 0.0408, 0.2644, 0.9017], ["O", 0.4276, 0.0248, 0.7714], ["O", 0.7025, 0.7187, 0.522], ["Sc", 0.1686, 0.5769, 0.073], ["Sc", 0.6902, 0.8734, 0.1942], ["O", 0.3817, 0.9505, 0.5309], ["Sc", 0.8683, 0.9144, 0.8478], ["O", 0.0747, 0.1855, 0.3679], ["O", 0.3099, 0.2547, 0.3312], ["O", 0.2762, 0.6898, 0.9808], ["Sc", 0.8971, 0.5952, 0.8334], ["Sc", 0.1696, 0.4006, 0.8424], ["O", 0.2999, 0.4561, 0.48], ["Sc", 0.6736, 0.4574, 0.1553], ["Sc", 0.8811, 0.0786, 0.2447], ["Sc", 0.2624, 0.9875, 0.6726], ["Sc", 0.6017, 0.609, 0.4067], ["O", 0.9538, 0.2089, 0.1271], ["Sc", 0.1264, 0.8194, 0.9387], ["O", 0.9998, 0.9462, 0.9689], ["O", 0.0472, 0.5104, 0.9295], ["Sc", 0.3794, 0.8864, 0.1289], ["Sc", 0.0673, 0.772, 0.6439], ["Sc", 0.8833, 0.6493, 0.1734], ["O", 0.7621, 0.3059, 0.9843], ["Sc", 0.1785, 0.5691, 0.3935], ["O", 0.1484, 0.9356, 0.3922], ["O", 0.1226, 0.3405, 0.6734], ["O", 0.4092, 0.2508, 0.8508], ["O", 0.6394, 0.133, 0.8506], ["O", 0.622, 0.066, 0.5703], ["O", 0.9814, 0.6018, 0.6324], ["O", 0.4433, 0.6678, 0.644], ["O", 0.1786, 0.1246, 0.5763], ["O", 0.2933, 0.4225, 0.9971], ["O", 0.4939, 0.0293, 0.0226], ["O", 0.2554, 0.9434, 0.0065], ["O", 0.6345, 0.9143, 0.3664], ["O", 0.5804, 0.2103, 0.3867], ["O", 0.1944, 0.7133, 0.5029], ["Sc", 0.0717, 0.1036, 0.0181], ["O", 0.805, 0.6026, 0.005], ["O", 0.8913, 0.0914, 0.812], ["Sc", 0.0665, 0.8305, 0.2476], ["Sn", 0.5204, 0.1769, 0.6966], ["O", 0.5329, 0.4747, 0.2788], ["O", 0.2452, 0.1714, 0.0913], ["O", 0.9775, 0.7618, 0.8178], ["Sn", 0.9784, 0.3338, 0.2877], ["O", 0.5155, 0.7761, 0.8515], ["O", 0.0488, 0.7167, 0.0898], ["O", 0.7124, 0.6333, 0.2513], ["O", 0.2591, 0.7778, 0.2297], ["O", 0.7146, 0.6292, 0.7786], ["O", 0.7233, 0.0542, 0.1573], ["O", 0.4059, 0.2719, 0.5858], ["Sc", 0.9586, 0.4104, 0.6027], ["Sc", 0.9375, 0.3662, 0.0203], ["O", 0.8224, 0.2505, 0.3276], ["O", 0.5317, 0.7798, 0.1215], ["Sn", 0.4681, 0.4058, 0.9397], ["O", 0.7227, 0.8661, 0.97], ["Sc", 0.5868, 0.9484, 0.8651], ["O", 0.3778, 0.9905, 0.281], ["Sc", 0.7938, 0.2398, 0.8012], ["Sc", 0.7489, 0.9104, 0.5215], ["Sc", 0.3994, 0.4873, 0.6341], ["Sc", 0.3131, 0.826, 0.4123], ["O", 0.2774, 0.5301, 0.2263], ["O", 0.5567, 0.4731, 0.5261], ["O", 0.5297, 0.3085, 0.086], ["O", 0.6723, 0.2815, 0.6591], ["Sc", 0.7495, 0.202, 0.4902], ["O", 0.8528, 0.4215, 0.7646], ["O", 0.1943, 0.0957, 0.8316], ["Sc", 0.4337, 0.626, 0.1977], ["Sc", 0.5094, 0.0385, 0.4158], ["O", 0.9103, 0.2252, 0.6064]]}, "structure_after_r2scan": {"lattice_angstrom": [[10.717, 0.056, 0.26], [0.056, 11.138, 0.012], [0.26, 0.012, 10.796]], "sites_fractional": [["Sc", 0.887, 0.6515, 0.4838], ["O", 0.52, 0.4581, 0.7764], ["O", 0.8735, 0.456, 0.1883], ["Sc", 0.0264, 0.0256, 0.5032], ["Sn", 0.34, 0.0959, 0.941], ["O", 0.2234, 0.8179, 0.756], ["O", 0.0076, 0.6464, 0.3287], ["Sc", 0.2881, 0.3341, 0.1613], ["O", 0.0396, 0.9632, 0.6802], ["O", 0.4476, 0.692, 0.3647], ["O", 0.9319, 0.8272, 0.5204], ["O", 0.2685, 0.539, 0.7557], ["O", 0.8109, 0.4837, 0.5184], ["O", 0.8501, 0.0462, 0.439], ["Sc", 0.2101, 0.2835, 0.4974], ["Sc", 0.4749, 0.3439, 0.4], ["Sc", 0.6278, 0.1695, 0.0514], ["O", 0.0656, 0.4177, 0.4329], ["Sc", 0.3504, 0.6952, 0.7989], ["Sc", 0.6409, 0.6963, 0.9626], ["O", 0.8661, 0.8341, 0.2287], ["Sc", 0.6147, 0.7426, 0.6837], ["Sc", 0.6842, 0.4678, 0.6677], ["Sc", 0.054, 0.1678, 0.7349], ["O", 0.0537, 0.0101, 0.1927], ["O", 0.5427, 0.5434, 0.0325], ["O", 0.1046, 0.3917, 0.1539], ["Sc", 0.2082, 0.0835, 0.2737], ["O", 0.7181, 0.8972, 0.7112], ["O", 0.0493, 0.2719, 0.9021], ["O", 0.4283, 0.0266, 0.7727], ["O", 0.7058, 0.7211, 0.5134], ["Sc", 0.1718, 0.5717, 0.072], ["Sc", 0.6933, 0.8771, 0.1864], ["O", 0.379, 0.9466, 0.5315], ["Sc", 0.8849, 0.9228, 0.8356], ["O", 0.076, 0.1857, 0.3702], ["O", 0.3157, 0.25, 0.3262], ["O", 0.2804, 0.6866, 0.9771], ["Sc", 0.8982, 0.5953, 0.8341], ["Sc", 0.1707, 0.4064, 0.8385], ["O", 0.305, 0.4517, 0.4725], ["Sc", 0.6864, 0.4706, 0.1438], ["Sc", 0.8779, 0.0894, 0.2485], ["Sc", 0.2621, 0.9858, 0.6788], ["Sc", 0.6009, 0.6072, 0.4077], ["O", 0.9502, 0.2126, 0.127], ["Sc", 0.1281, 0.8153, 0.942], ["O", 0.9995, 0.94, 0.9709], ["O", 0.0426, 0.5108, 0.9331], ["Sc", 0.3802, 0.882, 0.1247], ["Sc", 0.0696, 0.7694, 0.6439], ["Sc", 0.8863, 0.6504, 0.1754], ["O", 0.7441, 0.3193, 0.0021], ["Sc", 0.1845, 0.5673, 0.3918], ["O", 0.1472, 0.9357, 0.3919], ["O", 0.1248, 0.3395, 0.6706], ["O", 0.4033, 0.2505, 0.8494], ["O", 0.6385, 0.1377, 0.8579], ["O", 0.6162, 0.0685, 0.5718], ["O", 0.9834, 0.6008, 0.6371], ["O", 0.4605, 0.6609, 0.6388], ["O", 0.1758, 0.1202, 0.5797], ["O", 0.2884, 0.4269, 0.9878], ["O", 0.4926, 0.0274, 0.0246], ["O", 0.2557, 0.9399, 0.0074], ["O", 0.6339, 0.9184, 0.3637], ["O", 0.5851, 0.2051, 0.3822], ["O", 0.1963, 0.7111, 0.5016], ["Sc", 0.06, 0.101, 0.0115], ["O", 0.7983, 0.6006, 0.0103], ["O", 0.899, 0.1055, 0.8438], ["Sc", 0.0626, 0.8304, 0.2537], ["Sn", 0.5131, 0.1794, 0.6972], ["O", 0.5395, 0.4734, 0.2737], ["O", 0.2372, 0.1684, 0.0908], ["O", 0.9801, 0.7583, 0.8217], ["Sn", 0.9836, 0.3361, 0.2897], ["O", 0.5156, 0.7848, 0.8478], ["O", 0.0529, 0.7159, 0.0923], ["O", 0.709, 0.6342, 0.248], ["O", 0.2606, 0.7743, 0.2299], ["O", 0.7144, 0.6294, 0.7782], ["O", 0.7245, 0.0562, 0.1551], ["O", 0.4024, 0.2698, 0.5816], ["Sc", 0.9596, 0.4111, 0.6051], ["Sc", 0.9388, 0.3668, 0.0225], ["O", 0.8264, 0.256, 0.338], ["O", 0.5352, 0.7756, 0.1182], ["Sn", 0.4688, 0.4015, 0.9399], ["O", 0.7248, 0.8662, 0.9646], ["Sc", 0.5956, 0.9526, 0.8618], ["O", 0.3778, 0.9855, 0.279], ["Sc", 0.7905, 0.2432, 0.8054], ["Sc", 0.7496, 0.9095, 0.5127], ["Sc", 0.3968, 0.4886, 0.626], ["Sc", 0.3147, 0.8263, 0.4091], ["O", 0.2807, 0.5253, 0.221], ["O", 0.5624, 0.4636, 0.5205], ["O", 0.4868, 0.2947, 0.0883], ["O", 0.6668, 0.2832, 0.6649], ["Sc", 0.746, 0.2003, 0.4978], ["O", 0.8476, 0.4215, 0.7711], ["O", 0.1904, 0.0904, 0.8359], ["Sc", 0.4374, 0.6231, 0.1966], ["Sc", 0.5055, 0.0407, 0.414], ["O", 0.9052, 0.2261, 0.6206]]}, "run_times": ["r²SCAN and HSE06 on the channel in our DFT code, 2 runs (3 to 12 atoms): 22 to 28 s each on 16 vCPUs (AMD EPYC, Intel Xeon).", "melt and quench of the film with PET-MAD, 16 runs (132 atoms): 838 to 2,862 s each on 4 vCPUs (AMD EPYC, Intel Xeon).", "relaxation of the sheet on the film with PET-MAD and D3, 16 runs (168 atoms): 431 to 943 s each on 4 vCPUs (AMD EPYC).", "r²SCAN+rVV10 relaxation of the stack in our DFT code, 16 runs (168 atoms): 78 to 245 s each on 16 vCPUs (AMD EPYC, Intel Xeon).", "melt, quench and vibrations of the glass with PET-MAD, on its energy's gradient, 6 runs (107 atoms): 2,018 to 3,438 s each on 4 vCPUs (AMD EPYC, Intel Xeon).", "r²SCAN relaxation of the glass in our DFT code, 6 runs (107 atoms): 91 to 719 s each on 16 vCPUs (AMD EPYC).", "levels of the glass in our DFT code, once with HSE06 and twice with dielectric-dependent PBE0, 6 runs (107 atoms): 238 to 721 s each on 16 vCPUs (AMD EPYC, Intel Xeon)."]}